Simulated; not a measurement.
{"material": "amorphous Ti₀.₉B₀.₁O₁.₁₉N₀.₅₁ on 4H-SiC", "family": "amorphous insulators on GaN and silicon carbide", "design": {"channel": "4H-SiC", "host": "Ti", "guest": "B", "share": 0.1, "nitrogen": 0.3}, "what": "one periodic stack of amorphous Ti₀.₉B₀.₁O₁.₁₉N₀.₅₁ and 4H-SiC(0001), with two interfaces", "formula": "Ti36B4C120H24N24O54Si120", "method": "Quenched from the melt with the learned potential PET-MAD, and partly relaxed in r²SCAN with the channel's inner planes held. The barriers use this stack's line-up, HSE06 edges for the channel, and dielectric-dependent PBE0 edges for the vibrating glass. The channel is two mirrored halves, whose backs are capped with hydrogen and face each other across a gap.", "check_against_measurements": {"summary": "Barriers for holes were compared with 18 photoemission values from three groups, mostly of simple oxides on GaN. A change of insulator within one group's values was 0.63 eV off, against 1.03 eV for predicting no change, but among the metal oxides alone it was hardly better than predicting no change. Barriers for electrons failed the same check (1.6 eV off, no better than no change), and oxynitrides, the interface's own dipole and the other properties are unchecked.", "properties": {"barrier for holes": {"bar": "missed, with an error in a change of 0.63 eV, where 0.5 was allowed and predicting no change gives 1.03", "least_change_taken_as_resolved": "0.65 eV"}}, "failed": {"barrier for electrons": "an error in a change of 1.63 eV, against a bar of 0.50 and 1.60 for predicting no change"}}, "known_limit": "Against 12 measured cases on GaN and SiC, ten of this method's conduction edges were within about 0.8 eV, as often high as low. MgO's was about 3 eV too low, and that of an oxide of Al and Ti 1.5 eV too high. So a change in the barrier for electrons between insulators was no better than predicting none.", "caveats": ["By our own rule, a cell is partly crystallised if its cations' strongest Bragg peak is over half a perfect crystal's. Glassy ones have 0.15 to 0.4 of it, and some lie between.", "The hybrid's gaps of these glasses can miss those of real films by about 2 eV either way. Silica's is 9.9 eV against a measured 8.9 (Afanas'ev and Stesmans, 2000), and MgO's barriers on GaN are 2.3 eV for holes and 0.1 for electrons, against a measured 1.2 and 2.8 (Supardan and colleagues, 2019)."], "quench_ps": 13.8, "partly_crystallised": false, "strongest_bragg_peak_of_the_cations": 0.333, "barriers_ev": {"electrons": -0.941, "holes": 1.095}, "r2scan_gap_at_one_k_point_ev": 1.547, "largest_force_left_ev_angstrom": 0.055, "structure_from_learned_potential": {"lattice_angstrom": [[9.228, 5.328, 0.0], [-9.228, 5.328, 0.0], [0.0, 0.0, 44.37]], "sites_fractional": [["Si", 0.9973, 0.5021, 0.6182], ["Si", 0.1705, 0.8365, 0.6188], ["Si", 0.0013, 0.0031, 0.6168], ["Si", 0.1693, 0.3386, 0.6171], ["Si", 0.3353, 0.6722, 0.6178], ["Si", 0.3352, 0.1715, 0.6176], ["Si", 0.5005, 0.5047, 0.6175], ["Si", 0.6686, 0.8392, 0.6172], ["Si", 0.5007, 0.0048, 0.6174], ["Si", 0.665, 0.3388, 0.6187], ["Si", 0.8316, 0.6729, 0.6185], ["Si", 0.834, 0.173, 0.6173], ["C", 0.1664, 0.6686, 0.6044], ["C", 0.3344, 0.0035, 0.6036], ["C", 0.1674, 0.1698, 0.6034], ["C", 0.3347, 0.5059, 0.6033], ["C", 0.5014, 0.8382, 0.6035], ["C", 0.5, 0.337, 0.6032], ["C", 0.6667, 0.6716, 0.6033], ["C", 0.8357, 0.0057, 0.6033], ["C", 0.6665, 0.1717, 0.6037], ["C", 0.832, 0.5051, 0.6042], ["C", 0.0021, 0.8354, 0.6042], ["C", 0.0011, 0.3373, 0.6037], ["Si", 0.1664, 0.6669, 0.5613], ["Si", 0.3335, 0.0005, 0.561], ["Si", 0.1668, 0.1671, 0.5609], ["Si", 0.3337, 0.5012, 0.5609], ["Si", 0.5001, 0.8339, 0.5609], ["Si", 0.5001, 0.3338, 0.561], ["Si", 0.6666, 0.6673, 0.561], ["Si", 0.8338, 0.001, 0.5608], ["Si", 0.6663, 0.1676, 0.5611], ["Si", 0.8328, 0.501, 0.5614], ["Si", 0.0004, 0.8332, 0.5612], ["Si", 0.0001, 0.334, 0.561], ["C", 0.1667, 0.5, 0.5468], ["C", 0.3333, 0.8333, 0.5468], ["C", 0.1667, 1.0, 0.5468], ["C", 0.3333, 0.3333, 0.5468], ["C", 0.5, 0.6667, 0.5468], ["C", 0.5, 0.1667, 0.5468], ["C", 0.6667, 0.5, 0.5468], ["C", 0.8333, 0.8333, 0.5468], ["C", 0.6667, 1.0, 0.5468], ["C", 0.8333, 0.3333, 0.5468], ["C", 0.0, 0.6667, 0.5468], ["C", 0.0, 0.1667, 0.5468], ["Si", 0.1667, 0.5, 0.5041], ["Si", 0.3333, 0.8333, 0.5041], ["Si", 0.1667, 1.0, 0.5041], ["Si", 0.3333, 0.3333, 0.5041], ["Si", 0.5, 0.6667, 0.5041], ["Si", 0.5, 0.1667, 0.5041], ["Si", 0.6667, 0.5, 0.5041], ["Si", 0.8333, 0.8333, 0.5041], ["Si", 0.6667, 1.0, 0.5041], ["Si", 0.8333, 0.3333, 0.5041], ["Si", 0.0, 0.6667, 0.5041], ["Si", 0.0, 0.1667, 0.5041], ["C", 0.1667, 0.6667, 0.4899], ["C", 0.3333, 0.0, 0.4899], ["C", 0.1667, 0.1667, 0.4899], ["C", 0.3333, 0.5, 0.4899], ["C", 0.5, 0.8333, 0.4899], ["C", 0.5, 0.3333, 0.4899], ["C", 0.6667, 0.6667, 0.4899], ["C", 0.8333, 0.0, 0.4899], ["C", 0.6667, 0.1667, 0.4899], ["C", 0.8333, 0.5, 0.4899], ["C", 0.0, 0.8333, 0.4899], ["C", 0.0, 0.3333, 0.4899], ["Si", 0.1667, 0.6667, 0.4474], ["Si", 0.3333, 0.0, 0.4474], ["Si", 0.1667, 0.1667, 0.4474], ["Si", 0.3333, 0.5, 0.4474], ["Si", 0.5, 0.8333, 0.4474], ["Si", 0.5, 0.3333, 0.4474], ["Si", 0.6667, 0.6667, 0.4474], ["Si", 0.8333, 0.0, 0.4474], ["Si", 0.6667, 0.1667, 0.4474], ["Si", 0.8333, 0.5, 0.4474], ["Si", 0.0, 0.8333, 0.4474], ["Si", 0.0, 0.3333, 0.4474], ["C", 1.0, 0.5, 0.4333], ["C", 0.1667, 0.8333, 0.4333], ["C", 0.0, 0.0, 0.4333], ["C", 0.1667, 0.3333, 0.4333], ["C", 0.3333, 0.6667, 0.4333], ["C", 0.3333, 0.1667, 0.4333], ["C", 0.5, 0.5, 0.4333], ["C", 0.6667, 0.8333, 0.4333], ["C", 0.5, 1.0, 0.4333], ["C", 0.6667, 0.3333, 0.4333], ["C", 0.8333, 0.6667, 0.4333], ["C", 0.8333, 0.1667, 0.4333], ["Si", 1.0, 0.5, 0.3906], ["Si", 0.1667, 0.8333, 0.3906], ["Si", 0.0, 0.0, 0.3906], ["Si", 0.1667, 0.3333, 0.3906], ["Si", 0.3333, 0.6667, 0.3906], ["Si", 0.3333, 0.1667, 0.3906], ["Si", 0.5, 0.5, 0.3906], ["Si", 0.6667, 0.8333, 0.3906], ["Si", 0.5, 1.0, 0.3906], ["Si", 0.6667, 0.3333, 0.3906], ["Si", 0.8333, 0.6667, 0.3906], ["Si", 0.8333, 0.1667, 0.3906], ["C", 0.1667, 0.6667, 0.3764], ["C", 0.3333, 0.0, 0.3764], ["C", 0.1667, 0.1667, 0.3764], ["C", 0.3333, 0.5, 0.3764], ["C", 0.5, 0.8333, 0.3764], ["C", 0.5, 0.3333, 0.3764], ["C", 0.6667, 0.6667, 0.3764], ["C", 0.8333, 0.0, 0.3764], ["C", 0.6667, 0.1667, 0.3764], ["C", 0.8333, 0.5, 0.3764], ["C", 0.0, 0.8333, 0.3764], ["C", 0.0, 0.3333, 0.3764], ["H", 0.1667, 0.6667, 0.3523], ["H", 0.3333, 0.0, 0.3523], ["H", 0.1667, 0.1667, 0.3523], ["H", 0.3333, 0.5, 0.3523], ["H", 0.5, 0.8333, 0.3523], ["H", 0.5, 0.3333, 0.3523], ["H", 0.6667, 0.6667, 0.3523], ["H", 0.8333, 0.0, 0.3523], ["H", 0.6667, 0.1667, 0.3523], ["H", 0.8333, 0.5, 0.3523], ["H", 0.0, 0.8333, 0.3523], ["H", 0.0, 0.3333, 0.3523], ["Si", 0.9982, 0.5002, 0.9995], ["Si", 0.1663, 0.8361, 0.0003], ["Si", 0.003, 0.0007, 0.9988], ["Si", 0.1691, 0.3369, 0.0006], ["Si", 0.3363, 0.6646, 0.0009], ["Si", 0.3305, 0.1692, 0.9988], ["Si", 0.5015, 0.503, 0.0006], ["Si", 0.6661, 0.8343, 0.9998], ["Si", 0.4913, 0.9946, 0.001], ["Si", 0.6681, 0.3355, 0.9994], ["Si", 0.8343, 0.6672, 0.0005], ["Si", 0.8389, 0.17, 0.9983], ["C", 0.1678, 0.6672, 0.0133], ["C", 0.3317, 0.0031, 0.0147], ["C", 0.1649, 0.1681, 0.0141], ["C", 0.3346, 0.4996, 0.0154], ["C", 0.5004, 0.8335, 0.0149], ["C", 0.5006, 0.3342, 0.0134], ["C", 0.6681, 0.669, 0.0145], ["C", 0.835, 0.001, 0.0128], ["C", 0.6654, 0.1644, 0.0119], ["C", 0.8335, 0.5005, 0.0147], ["C", 0.0002, 0.8343, 0.0144], ["C", 0.0016, 0.336, 0.0142], ["Si", 0.1666, 0.6665, 0.0563], ["Si", 0.333, 0.0008, 0.0569], ["Si", 0.1661, 0.1666, 0.0565], ["Si", 0.3334, 0.4997, 0.0572], ["Si", 0.5002, 0.8333, 0.057], ["Si", 0.5001, 0.3334, 0.0563], ["Si", 0.667, 0.6672, 0.0568], ["Si", 0.834, 0.0003, 0.056], ["Si", 0.6666, 0.1662, 0.0559], ["Si", 0.8334, 0.5001, 0.0568], ["Si", 0.0001, 0.8338, 0.0567], ["Si", 0.0003, 0.3338, 0.0566], ["C", 0.1667, 0.5, 0.0708], ["C", 0.3333, 0.8333, 0.0708], ["C", 0.1667, 1.0, 0.0708], ["C", 0.3333, 0.3333, 0.0708], ["C", 0.5, 0.6667, 0.0708], ["C", 0.5, 0.1667, 0.0708], ["C", 0.6667, 0.5, 0.0708], ["C", 0.8333, 0.8333, 0.0708], ["C", 0.6667, 1.0, 0.0708], ["C", 0.8333, 0.3333, 0.0708], ["C", 0.0, 0.6667, 0.0708], ["C", 0.0, 0.1667, 0.0708], ["Si", 0.1667, 0.5, 0.1135], ["Si", 0.3333, 0.8333, 0.1135], ["Si", 0.1667, 1.0, 0.1135], ["Si", 0.3333, 0.3333, 0.1135], ["Si", 0.5, 0.6667, 0.1135], ["Si", 0.5, 0.1667, 0.1135], ["Si", 0.6667, 0.5, 0.1135], ["Si", 0.8333, 0.8333, 0.1135], ["Si", 0.6667, 1.0, 0.1135], ["Si", 0.8333, 0.3333, 0.1135], ["Si", 0.0, 0.6667, 0.1135], ["Si", 0.0, 0.1667, 0.1135], ["C", 0.1667, 0.6667, 0.1277], ["C", 0.3333, 0.0, 0.1277], ["C", 0.1667, 0.1667, 0.1277], ["C", 0.3333, 0.5, 0.1277], ["C", 0.5, 0.8333, 0.1277], ["C", 0.5, 0.3333, 0.1277], ["C", 0.6667, 0.6667, 0.1277], ["C", 0.8333, 0.0, 0.1277], ["C", 0.6667, 0.1667, 0.1277], ["C", 0.8333, 0.5, 0.1277], ["C", 0.0, 0.8333, 0.1277], ["C", 0.0, 0.3333, 0.1277], ["Si", 0.1667, 0.6667, 0.1703], ["Si", 0.3333, 0.0, 0.1703], ["Si", 0.1667, 0.1667, 0.1703], ["Si", 0.3333, 0.5, 0.1703], ["Si", 0.5, 0.8333, 0.1703], ["Si", 0.5, 0.3333, 0.1703], ["Si", 0.6667, 0.6667, 0.1703], ["Si", 0.8333, 0.0, 0.1703], ["Si", 0.6667, 0.1667, 0.1703], ["Si", 0.8333, 0.5, 0.1703], ["Si", 0.0, 0.8333, 0.1703], ["Si", 0.0, 0.3333, 0.1703], ["C", 1.0, 0.5, 0.1843], ["C", 0.1667, 0.8333, 0.1843], ["C", 0.0, 0.0, 0.1843], ["C", 0.1667, 0.3333, 0.1843], ["C", 0.3333, 0.6667, 0.1843], ["C", 0.3333, 0.1667, 0.1843], ["C", 0.5, 0.5, 0.1843], ["C", 0.6667, 0.8333, 0.1843], ["C", 0.5, 1.0, 0.1843], ["C", 0.6667, 0.3333, 0.1843], ["C", 0.8333, 0.6667, 0.1843], ["C", 0.8333, 0.1667, 0.1843], ["Si", 1.0, 0.5, 0.227], ["Si", 0.1667, 0.8333, 0.227], ["Si", 0.0, 0.0, 0.227], ["Si", 0.1667, 0.3333, 0.227], ["Si", 0.3333, 0.6667, 0.227], ["Si", 0.3333, 0.1667, 0.227], ["Si", 0.5, 0.5, 0.227], ["Si", 0.6667, 0.8333, 0.227], ["Si", 0.5, 1.0, 0.227], ["Si", 0.6667, 0.3333, 0.227], ["Si", 0.8333, 0.6667, 0.227], ["Si", 0.8333, 0.1667, 0.227], ["C", 0.1667, 0.6667, 0.2412], ["C", 0.3333, 0.0, 0.2412], ["C", 0.1667, 0.1667, 0.2412], ["C", 0.3333, 0.5, 0.2412], ["C", 0.5, 0.8333, 0.2412], ["C", 0.5, 0.3333, 0.2412], ["C", 0.6667, 0.6667, 0.2412], ["C", 0.8333, 0.0, 0.2412], ["C", 0.6667, 0.1667, 0.2412], ["C", 0.8333, 0.5, 0.2412], ["C", 0.0, 0.8333, 0.2412], ["C", 0.0, 0.3333, 0.2412], ["H", 0.1667, 0.6667, 0.2653], ["H", 0.3333, 0.0, 0.2653], ["H", 0.1667, 0.1667, 0.2653], ["H", 0.3333, 0.5, 0.2653], ["H", 0.5, 0.8333, 0.2653], ["H", 0.5, 0.3333, 0.2653], ["H", 0.6667, 0.6667, 0.2653], ["H", 0.8333, 0.0, 0.2653], ["H", 0.6667, 0.1667, 0.2653], ["H", 0.8333, 0.5, 0.2653], ["H", 0.0, 0.8333, 0.2653], ["H", 0.0, 0.3333, 0.2653], ["O", 0.6078, 0.652, 0.8564], ["Ti", 0.8284, 0.8526, 0.6809], ["Ti", 0.166, 0.6762, 0.8983], ["Ti", 0.2753, 0.2141, 0.8075], ["Ti", 0.6852, 0.0179, 0.6778], ["O", 0.5021, 0.003, 0.6551], ["N", 0.1263, 0.9075, 0.7606], ["O", 0.1331, 0.9873, 0.9111], ["O", 0.3061, 0.0343, 0.7078], ["N", 0.9634, 0.3655, 0.819], ["O", 0.1863, 0.3451, 0.6535], ["Ti", 0.6808, 0.6656, 0.9385], ["O", 0.5617, 0.4994, 0.7577], ["N", 0.6388, 0.133, 0.8065], ["Ti", 0.8357, 0.0032, 0.7738], ["B", 0.5165, 0.3658, 0.9109], ["Ti", 0.557, 0.3243, 0.7708], ["N", 0.1565, 0.1913, 0.7069], ["O", 0.8669, 0.1871, 0.9623], ["Ti", 0.5109, 0.8412, 0.9336], ["O", 0.1549, 0.3885, 0.7513], ["O", 0.8182, 0.784, 0.911], ["O", 0.6219, 0.8881, 0.763], ["O", 0.3157, 0.1714, 0.9629], ["N", 0.8162, 0.8008, 0.7652], ["Ti", 0.1727, 0.499, 0.8237], ["O", 0.6974, 0.6969, 0.708], ["O", 0.3548, 0.6595, 0.9644], ["N", 0.0563, 0.2083, 0.9139], ["O", 0.9892, 0.3855, 0.713], ["N", 0.1944, 0.8518, 0.6581], ["Ti", 0.9039, 0.412, 0.8639], ["N", 0.8179, 0.1615, 0.7537], ["Ti", 0.4246, 0.7559, 0.7935], ["N", 0.3717, 0.8976, 0.7978], ["N", 0.6898, 0.867, 0.6557], ["O", 0.5176, 0.9136, 0.7068], ["O", 0.4986, 0.6731, 0.9168], ["O", 0.2317, 0.6887, 0.7135], ["O", 0.0222, 0.0924, 0.7565], ["Ti", 0.3409, 0.5104, 0.9354], ["O", 0.6851, 0.3503, 0.9628], ["Ti", 0.3311, 0.3568, 0.6785], ["Ti", 0.1004, 0.8702, 0.8474], ["Ti", 0.1919, 0.084, 0.7379], ["N", 0.2334, 0.046, 0.827], ["N", 0.1623, 0.3099, 0.8196], ["O", 0.5241, 0.147, 0.7518], ["Ti", 0.8251, 0.4786, 0.9366], ["N", 0.4982, 0.345, 0.7039], ["N", 0.8364, 0.6699, 0.9617], ["Ti", 0.1717, 0.9988, 0.6765], ["Ti", 0.0139, 0.8379, 0.9363], ["O", 0.5038, 0.5198, 0.9639], ["O", 0.393, 0.6245, 0.8302], ["O", 0.8197, 0.514, 0.7033], ["Ti", 0.6954, 0.0514, 0.8349], ["O", 0.8228, 0.1785, 0.6544], ["O", 0.9811, 0.4887, 0.9626], ["O", 0.9799, 0.4911, 0.6548], ["O", 0.5269, 0.2444, 0.904], ["Ti", 0.1681, 0.7796, 0.7861], ["Ti", 0.7647, 0.654, 0.8754], ["B", 0.3076, 0.8741, 0.9485], ["Ti", 0.001, 0.3161, 0.9336], ["O", 0.0502, 0.7381, 0.8171], ["N", 0.8513, 0.357, 0.9077], ["O", 0.817, 0.6873, 0.6556], ["O", 0.8119, 0.5119, 0.8598], ["O", 0.0155, 0.6313, 0.7538], ["N", 0.2135, 0.62, 0.7876], ["O", 0.7892, 0.2004, 0.8633], ["Ti", 0.8437, 0.3843, 0.684], ["O", 0.5982, 0.8424, 0.8276], ["N", 0.3326, 0.1716, 0.6567], ["N", 0.5002, 0.4967, 0.6558], ["N", 0.8829, 0.1037, 0.812], ["O", 0.3415, 0.6942, 0.6551], ["O", 0.8267, 0.013, 0.7028], ["Ti", 0.3551, 0.4425, 0.7456], ["O", 0.1819, 0.353, 0.9632], ["O", 0.018, 0.996, 0.9616], ["N", 0.4734, 0.2706, 0.8098], ["O", 0.0005, 0.6655, 0.9139], ["Ti", 0.1821, 0.1587, 0.9307], ["N", 0.6547, 0.5056, 0.9128], ["Ti", 0.639, 0.707, 0.7476], ["O", 0.5231, 0.053, 0.8587], ["Ti", 0.4973, 0.195, 0.6855], ["O", 0.1082, 0.5364, 0.863], ["O", 0.4332, 0.6295, 0.7623], ["O", 0.6288, 0.0153, 0.9142], ["Ti", 0.9598, 0.7732, 0.7426], ["O", 0.6549, 0.8285, 0.9627], ["Ti", 0.6419, 0.1656, 0.8938], ["Ti", 0.0162, 0.2219, 0.7263], ["O", 0.4481, 0.9535, 0.9642], ["N", 0.1739, 0.8456, 0.9617], ["O", 0.38, 0.354, 0.9158], ["Ti", 0.809, 0.2707, 0.7884], ["O", 0.7486, 0.3961, 0.7763], ["N", 0.6626, 0.3454, 0.6579], ["O", 0.3157, 0.2453, 0.7627], ["O", 0.677, 0.1839, 0.702], ["B", 0.007, 0.2492, 0.8177], ["Ti", 0.4374, 0.0736, 0.8232], ["Ti", 0.3341, 0.816, 0.6819], ["O", 0.0017, 0.9897, 0.6543], ["B", 0.5365, 0.7034, 0.8402], ["O", 0.1892, 0.5135, 0.9172], ["Ti", 0.6169, 0.0574, 0.7389], ["Ti", 0.1176, 0.5465, 0.7386], ["N", 0.3293, 0.8184, 0.921], ["Ti", 0.6491, 0.5055, 0.682], ["O", 0.204, 0.8143, 0.8695], ["O", 0.0045, 0.8822, 0.7066], ["O", 0.915, 0.8119, 0.8585], ["O", 0.3604, 0.498, 0.7086]]}, "structure_after_r2scan": {"lattice_angstrom": [[9.228, 5.328, 0.0], [-9.228, 5.328, 0.0], [0.0, 0.0, 44.37]], "sites_fractional": [["Si", 0.9965, 0.4985, 0.6183], ["Si", 0.1696, 0.8329, 0.6185], ["Si", 0.0002, 0.9996, 0.617], ["Si", 0.168, 0.3351, 0.6171], ["Si", 0.3342, 0.6691, 0.6176], ["Si", 0.3338, 0.1677, 0.6175], ["Si", 0.4995, 0.5008, 0.6175], ["Si", 0.6676, 0.8356, 0.6171], ["Si", 0.5, 0.0014, 0.6174], ["Si", 0.6645, 0.3348, 0.6186], ["Si", 0.8306, 0.6692, 0.6182], ["Si", 0.8332, 0.1696, 0.6174], ["C", 0.1652, 0.6651, 0.6044], ["C", 0.3338, 0.0005, 0.6035], ["C", 0.1662, 0.1667, 0.6035], ["C", 0.3338, 0.503, 0.6035], ["C", 0.5004, 0.8351, 0.6035], ["C", 0.4994, 0.3337, 0.6032], ["C", 0.6658, 0.6684, 0.6033], ["C", 0.8352, 0.003, 0.6035], ["C", 0.666, 0.1685, 0.6037], ["C", 0.8316, 0.5021, 0.6043], ["C", 0.001, 0.8325, 0.6041], ["C", 0.0004, 0.3345, 0.6038], ["Si", 0.1661, 0.6662, 0.5613], ["Si", 0.3335, 0.0001, 0.561], ["Si", 0.1665, 0.1664, 0.5609], ["Si", 0.3336, 0.5008, 0.561], ["Si", 0.5001, 0.8335, 0.5609], ["Si", 0.5, 0.3331, 0.561], ["Si", 0.6663, 0.6667, 0.5609], ["Si", 0.8339, 0.0007, 0.5609], ["Si", 0.6661, 0.1671, 0.5611], ["Si", 0.8327, 0.5004, 0.5614], ["Si", 0.0003, 0.8327, 0.5612], ["Si", 0.0, 0.3334, 0.5611], ["C", 0.1667, 0.5, 0.5468], ["C", 0.3333, 0.8333, 0.5468], ["C", 0.1667, 1.0, 0.5468], ["C", 0.3333, 0.3333, 0.5468], ["C", 0.5, 0.6667, 0.5468], ["C", 0.5, 0.1667, 0.5468], ["C", 0.6667, 0.5, 0.5468], ["C", 0.8333, 0.8333, 0.5468], ["C", 0.6667, 1.0, 0.5468], ["C", 0.8333, 0.3333, 0.5468], ["C", 0.0, 0.6667, 0.5468], ["C", 0.0, 0.1667, 0.5468], ["Si", 0.1667, 0.5, 0.5041], ["Si", 0.3333, 0.8333, 0.5041], ["Si", 0.1667, 1.0, 0.5041], ["Si", 0.3333, 0.3333, 0.5041], ["Si", 0.5, 0.6667, 0.5041], ["Si", 0.5, 0.1667, 0.5041], ["Si", 0.6667, 0.5, 0.5041], ["Si", 0.8333, 0.8333, 0.5041], ["Si", 0.6667, 1.0, 0.5041], ["Si", 0.8333, 0.3333, 0.5041], ["Si", 0.0, 0.6667, 0.5041], ["Si", 0.0, 0.1667, 0.5041], ["C", 0.1667, 0.6667, 0.4899], ["C", 0.3333, 0.0, 0.4899], ["C", 0.1667, 0.1667, 0.4899], ["C", 0.3333, 0.5, 0.4899], ["C", 0.5, 0.8333, 0.4899], ["C", 0.5, 0.3333, 0.4899], ["C", 0.6667, 0.6667, 0.4899], ["C", 0.8333, 0.0, 0.4899], ["C", 0.6667, 0.1667, 0.4899], ["C", 0.8333, 0.5, 0.4899], ["C", 0.0, 0.8333, 0.4899], ["C", 0.0, 0.3333, 0.4899], ["Si", 0.1667, 0.6667, 0.4474], ["Si", 0.3333, 0.0, 0.4474], ["Si", 0.1667, 0.1667, 0.4474], ["Si", 0.3333, 0.5, 0.4474], ["Si", 0.5, 0.8333, 0.4474], ["Si", 0.5, 0.3333, 0.4474], ["Si", 0.6667, 0.6667, 0.4474], ["Si", 0.8333, 0.0, 0.4474], ["Si", 0.6667, 0.1667, 0.4474], ["Si", 0.8333, 0.5, 0.4474], ["Si", 0.0, 0.8333, 0.4474], ["Si", 0.0, 0.3333, 0.4474], ["C", 1.0, 0.5, 0.4333], ["C", 0.1667, 0.8333, 0.4333], ["C", 0.0, 0.0, 0.4333], ["C", 0.1667, 0.3333, 0.4333], ["C", 0.3333, 0.6667, 0.4333], ["C", 0.3333, 0.1667, 0.4333], ["C", 0.5, 0.5, 0.4333], ["C", 0.6667, 0.8333, 0.4333], ["C", 0.5, 1.0, 0.4333], ["C", 0.6667, 0.3333, 0.4333], ["C", 0.8333, 0.6667, 0.4333], ["C", 0.8333, 0.1667, 0.4333], ["Si", 1.0, 0.5, 0.3906], ["Si", 0.1667, 0.8333, 0.3906], ["Si", 0.0, 0.0, 0.3906], ["Si", 0.1667, 0.3333, 0.3906], ["Si", 0.3333, 0.6667, 0.3906], ["Si", 0.3333, 0.1667, 0.3906], ["Si", 0.5, 0.5, 0.3906], ["Si", 0.6667, 0.8333, 0.3906], ["Si", 0.5, 1.0, 0.3906], ["Si", 0.6667, 0.3333, 0.3906], ["Si", 0.8333, 0.6667, 0.3906], ["Si", 0.8333, 0.1667, 0.3906], ["C", 0.1667, 0.6667, 0.3764], ["C", 0.3333, 0.0, 0.3764], ["C", 0.1667, 0.1667, 0.3764], ["C", 0.3333, 0.5, 0.3764], ["C", 0.5, 0.8333, 0.3764], ["C", 0.5, 0.3333, 0.3764], ["C", 0.6667, 0.6667, 0.3764], ["C", 0.8333, 0.0, 0.3764], ["C", 0.6667, 0.1667, 0.3764], ["C", 0.8333, 0.5, 0.3764], ["C", 0.0, 0.8333, 0.3764], ["C", 0.0, 0.3333, 0.3764], ["H", 0.1667, 0.6667, 0.3523], ["H", 0.3333, 0.0, 0.3523], ["H", 0.1667, 0.1667, 0.3523], ["H", 0.3333, 0.5, 0.3523], ["H", 0.5, 0.8333, 0.3523], ["H", 0.5, 0.3333, 0.3523], ["H", 0.6667, 0.6667, 0.3523], ["H", 0.8333, 0.0, 0.3523], ["H", 0.6667, 0.1667, 0.3523], ["H", 0.8333, 0.5, 0.3523], ["H", 0.0, 0.8333, 0.3523], ["H", 0.0, 0.3333, 0.3523], ["Si", 0.9974, 0.4975, 0.9997], ["Si", 0.1656, 0.8334, 0.0002], ["Si", 0.002, 0.9981, 0.9989], ["Si", 0.1681, 0.3344, 0.0009], ["Si", 0.3357, 0.6623, 0.0007], ["Si", 0.3302, 0.1666, 0.999], ["Si", 0.5004, 0.5, 0.0006], ["Si", 0.6656, 0.8321, 0.9999], ["Si", 0.4902, 0.9922, 0.0008], ["Si", 0.6671, 0.3328, 0.9996], ["Si", 0.8332, 0.6647, 0.0005], ["Si", 0.8378, 0.1673, 0.9984], ["C", 0.1672, 0.6649, 0.0131], ["C", 0.3311, 0.0009, 0.0146], ["C", 0.1645, 0.1659, 0.014], ["C", 0.3339, 0.4976, 0.0152], ["C", 0.4998, 0.8317, 0.0146], ["C", 0.4999, 0.3321, 0.0133], ["C", 0.667, 0.6667, 0.0143], ["C", 0.8343, 0.9987, 0.0127], ["C", 0.6645, 0.1619, 0.0117], ["C", 0.8328, 0.4983, 0.0146], ["C", 0.9993, 0.8321, 0.0143], ["C", 0.0007, 0.3336, 0.0142], ["Si", 0.1666, 0.666, 0.0563], ["Si", 0.3329, 0.0005, 0.0568], ["Si", 0.1659, 0.1662, 0.0565], ["Si", 0.3333, 0.4994, 0.0572], ["Si", 0.5, 0.833, 0.0569], ["Si", 0.4999, 0.333, 0.0563], ["Si", 0.6668, 0.6667, 0.0568], ["Si", 0.8338, 0.9998, 0.056], ["Si", 0.6662, 0.1655, 0.0559], ["Si", 0.8332, 0.4998, 0.0568], ["Si", 0.9999, 0.8333, 0.0567], ["Si", 0.0001, 0.3334, 0.0566], ["C", 0.1667, 0.5, 0.0708], ["C", 0.3333, 0.8333, 0.0708], ["C", 0.1667, 1.0, 0.0708], ["C", 0.3333, 0.3333, 0.0708], ["C", 0.5, 0.6667, 0.0708], ["C", 0.5, 0.1667, 0.0708], ["C", 0.6667, 0.5, 0.0708], ["C", 0.8333, 0.8333, 0.0708], ["C", 0.6667, 1.0, 0.0708], ["C", 0.8333, 0.3333, 0.0708], ["C", 0.0, 0.6667, 0.0708], ["C", 0.0, 0.1667, 0.0708], ["Si", 0.1667, 0.5, 0.1135], ["Si", 0.3333, 0.8333, 0.1135], ["Si", 0.1667, 1.0, 0.1135], ["Si", 0.3333, 0.3333, 0.1135], ["Si", 0.5, 0.6667, 0.1135], ["Si", 0.5, 0.1667, 0.1135], ["Si", 0.6667, 0.5, 0.1135], ["Si", 0.8333, 0.8333, 0.1135], ["Si", 0.6667, 1.0, 0.1135], ["Si", 0.8333, 0.3333, 0.1135], ["Si", 0.0, 0.6667, 0.1135], ["Si", 0.0, 0.1667, 0.1135], ["C", 0.1667, 0.6667, 0.1277], ["C", 0.3333, 0.0, 0.1277], ["C", 0.1667, 0.1667, 0.1277], ["C", 0.3333, 0.5, 0.1277], ["C", 0.5, 0.8333, 0.1277], ["C", 0.5, 0.3333, 0.1277], ["C", 0.6667, 0.6667, 0.1277], ["C", 0.8333, 0.0, 0.1277], ["C", 0.6667, 0.1667, 0.1277], ["C", 0.8333, 0.5, 0.1277], ["C", 0.0, 0.8333, 0.1277], ["C", 0.0, 0.3333, 0.1277], ["Si", 0.1667, 0.6667, 0.1703], ["Si", 0.3333, 0.0, 0.1703], ["Si", 0.1667, 0.1667, 0.1703], ["Si", 0.3333, 0.5, 0.1703], ["Si", 0.5, 0.8333, 0.1703], ["Si", 0.5, 0.3333, 0.1703], ["Si", 0.6667, 0.6667, 0.1703], ["Si", 0.8333, 0.0, 0.1703], ["Si", 0.6667, 0.1667, 0.1703], ["Si", 0.8333, 0.5, 0.1703], ["Si", 0.0, 0.8333, 0.1703], ["Si", 0.0, 0.3333, 0.1703], ["C", 1.0, 0.5, 0.1843], ["C", 0.1667, 0.8333, 0.1843], ["C", 0.0, 0.0, 0.1843], ["C", 0.1667, 0.3333, 0.1843], ["C", 0.3333, 0.6667, 0.1843], ["C", 0.3333, 0.1667, 0.1843], ["C", 0.5, 0.5, 0.1843], ["C", 0.6667, 0.8333, 0.1843], ["C", 0.5, 1.0, 0.1843], ["C", 0.6667, 0.3333, 0.1843], ["C", 0.8333, 0.6667, 0.1843], ["C", 0.8333, 0.1667, 0.1843], ["Si", 1.0, 0.5, 0.227], ["Si", 0.1667, 0.8333, 0.227], ["Si", 0.0, 0.0, 0.227], ["Si", 0.1667, 0.3333, 0.227], ["Si", 0.3333, 0.6667, 0.227], ["Si", 0.3333, 0.1667, 0.227], ["Si", 0.5, 0.5, 0.227], ["Si", 0.6667, 0.8333, 0.227], ["Si", 0.5, 1.0, 0.227], ["Si", 0.6667, 0.3333, 0.227], ["Si", 0.8333, 0.6667, 0.227], ["Si", 0.8333, 0.1667, 0.227], ["C", 0.1667, 0.6667, 0.2412], ["C", 0.3333, 0.0, 0.2412], ["C", 0.1667, 0.1667, 0.2412], ["C", 0.3333, 0.5, 0.2412], ["C", 0.5, 0.8333, 0.2412], ["C", 0.5, 0.3333, 0.2412], ["C", 0.6667, 0.6667, 0.2412], ["C", 0.8333, 0.0, 0.2412], ["C", 0.6667, 0.1667, 0.2412], ["C", 0.8333, 0.5, 0.2412], ["C", 0.0, 0.8333, 0.2412], ["C", 0.0, 0.3333, 0.2412], ["H", 0.1667, 0.6667, 0.2653], ["H", 0.3333, 0.0, 0.2653], ["H", 0.1667, 0.1667, 0.2653], ["H", 0.3333, 0.5, 0.2653], ["H", 0.5, 0.8333, 0.2653], ["H", 0.5, 0.3333, 0.2653], ["H", 0.6667, 0.6667, 0.2653], ["H", 0.8333, 0.0, 0.2653], ["H", 0.6667, 0.1667, 0.2653], ["H", 0.8333, 0.5, 0.2653], ["H", 0.0, 0.8333, 0.2653], ["H", 0.0, 0.3333, 0.2653], ["O", 0.6003, 0.63, 0.856], ["Ti", 0.8253, 0.843, 0.6806], ["Ti", 0.1654, 0.6677, 0.8988], ["Ti", 0.2749, 0.1986, 0.8088], ["Ti", 0.6854, 0.0107, 0.678], ["O", 0.5021, 0.999, 0.6552], ["N", 0.1218, 0.887, 0.7597], ["O", 0.1293, 0.9789, 0.911], ["O", 0.3043, 0.022, 0.7072], ["N", 0.9593, 0.3451, 0.8194], ["O", 0.1847, 0.3386, 0.6536], ["Ti", 0.6789, 0.658, 0.9385], ["O", 0.5586, 0.479, 0.7572], ["N", 0.6342, 0.1117, 0.8064], ["Ti", 0.8313, 0.9854, 0.7738], ["B", 0.5146, 0.3574, 0.911], ["Ti", 0.5561, 0.3085, 0.7719], ["N", 0.1624, 0.1867, 0.7083], ["O", 0.865, 0.1815, 0.9622], ["Ti", 0.5059, 0.8281, 0.9343], ["O", 0.1529, 0.3722, 0.7517], ["O", 0.8141, 0.7717, 0.9102], ["O", 0.6202, 0.8691, 0.7621], ["O", 0.3152, 0.166, 0.9628], ["N", 0.8141, 0.7824, 0.7644], ["Ti", 0.1662, 0.4802, 0.8237], ["O", 0.6951, 0.6843, 0.7076], ["O", 0.3556, 0.6553, 0.964], ["N", 0.058, 0.2032, 0.9139], ["O", 0.9883, 0.3732, 0.713], ["N", 0.1925, 0.8449, 0.6578], ["Ti", 0.9005, 0.3975, 0.8641], ["N", 0.8143, 0.145, 0.754], ["Ti", 0.4191, 0.7331, 0.793], ["N", 0.3677, 0.877, 0.7969], ["N", 0.6874, 0.8592, 0.6558], ["O", 0.5157, 0.9051, 0.7068], ["O", 0.4955, 0.6654, 0.9165], ["O", 0.2306, 0.68, 0.7135], ["O", 0.017, 0.0726, 0.756], ["Ti", 0.3372, 0.4988, 0.9356], ["O", 0.6833, 0.3457, 0.9627], ["Ti", 0.3298, 0.3479, 0.6776], ["Ti", 0.0914, 0.8481, 0.8462], ["Ti", 0.1866, 0.065, 0.7385], ["N", 0.2273, 0.0237, 0.8251], ["N", 0.1575, 0.2911, 0.8195], ["O", 0.5186, 0.1322, 0.7522], ["Ti", 0.824, 0.4704, 0.9369], ["N", 0.4985, 0.3359, 0.7038], ["N", 0.8349, 0.6655, 0.9614], ["Ti", 0.1694, 0.9886, 0.6765], ["Ti", 0.0109, 0.8299, 0.9364], ["O", 0.5017, 0.5135, 0.9637], ["O", 0.3864, 0.6036, 0.8299], ["O", 0.8197, 0.5053, 0.7032], ["Ti", 0.6906, 0.0322, 0.8358], ["O", 0.8206, 0.173, 0.6545], ["O", 0.979, 0.484, 0.9625], ["O", 0.9781, 0.4844, 0.6549], ["O", 0.5249, 0.2359, 0.9038], ["Ti", 0.1643, 0.7613, 0.7856], ["Ti", 0.7586, 0.637, 0.8756], ["B", 0.305, 0.8712, 0.9484], ["Ti", 0.9991, 0.3084, 0.9336], ["O", 0.0448, 0.714, 0.8164], ["N", 0.847, 0.3459, 0.9078], ["O", 0.8148, 0.6795, 0.6554], ["O", 0.8084, 0.4972, 0.8598], ["O", 0.0128, 0.6132, 0.7532], ["N", 0.2089, 0.5995, 0.7868], ["O", 0.7832, 0.1841, 0.8637], ["Ti", 0.8433, 0.3745, 0.6838], ["O", 0.5918, 0.8217, 0.8276], ["N", 0.3301, 0.1652, 0.6568], ["N", 0.499, 0.4889, 0.6559], ["N", 0.8769, 0.0839, 0.8122], ["O", 0.3405, 0.6896, 0.655], ["O", 0.8238, 0.0028, 0.7028], ["Ti", 0.3516, 0.4189, 0.7447], ["O", 0.1808, 0.3487, 0.9633], ["O", 0.0166, 0.9912, 0.9614], ["N", 0.4716, 0.2522, 0.8107], ["O", 0.0008, 0.6575, 0.9141], ["Ti", 0.1789, 0.1474, 0.9313], ["N", 0.6527, 0.4971, 0.9128], ["Ti", 0.6352, 0.6892, 0.7475], ["O", 0.5178, 0.0351, 0.8584], ["Ti", 0.4957, 0.1854, 0.685], ["O", 0.1036, 0.5198, 0.8627], ["O", 0.4303, 0.6071, 0.7628], ["O", 0.6248, 0.0035, 0.9144], ["Ti", 0.9551, 0.753, 0.7413], ["O", 0.6538, 0.823, 0.9625], ["Ti", 0.6385, 0.1536, 0.8943], ["Ti", 0.0185, 0.2108, 0.727], ["O", 0.4453, 0.9484, 0.9639], ["N", 0.1714, 0.8414, 0.9615], ["O", 0.3788, 0.3477, 0.9155], ["Ti", 0.8058, 0.2532, 0.7889], ["O", 0.7474, 0.3802, 0.7778], ["N", 0.6612, 0.338, 0.658], ["O", 0.3104, 0.2232, 0.764], ["O", 0.676, 0.1759, 0.7026], ["B", 0.0022, 0.2294, 0.8181], ["Ti", 0.4324, 0.0511, 0.823], ["Ti", 0.3322, 0.8096, 0.682], ["O", 0.0004, 0.9827, 0.6545], ["B", 0.5299, 0.6823, 0.84], ["O", 0.186, 0.5051, 0.9173], ["Ti", 0.6148, 0.0456, 0.7391], ["Ti", 0.1188, 0.533, 0.7382], ["N", 0.3244, 0.8109, 0.9212], ["Ti", 0.6488, 0.4963, 0.6818], ["O", 0.199, 0.7995, 0.8684], ["O", 0.0039, 0.8731, 0.7066], ["O", 0.909, 0.7943, 0.8575], ["O", 0.3585, 0.4859, 0.7088]]}, "definitions": "The barrier for holes is the channel's valence edge less the insulator's, and that for electrons is the insulator's conduction edge less the channel's. By our own rule, the glass's valence edge passes over one filled level for every 20 anions, which in oxides usually puts it 0.2 to 0.7 eV under the highest, and with nitrogen can put it further. Its conduction edge passes over up to as many empty levels that are spread over fewer than ten atoms.", "run_times": ["r²SCAN and HSE06 on the channel's crystal (8 atoms): 8 s on 16 vCPUs (Intel Xeon).", "melt, quench and vibrations of the glass with PET-MAD, 6 runs (108 atoms): 790 to 1,838 s each on 4 vCPUs (AMD EPYC, Intel Xeon).", "r²SCAN relaxation of the glass in the DFT code, 6 runs (108 atoms): 291 to 974 s each on 16 vCPUs (AMD EPYC, Intel Xeon).", "levels of the glass in the DFT code, once with HSE06 and twice with dielectric-dependent PBE0, 6 runs (108 atoms): 263 to 928 s each on 16 vCPUs (AMD EPYC, Intel Xeon).", "melt and quench of the insulator on the channel with PET-MAD, 10 runs (286 atoms): 912 to 1,858 s each on 16 vCPUs (AMD EPYC, Intel Xeon).", "r²SCAN relaxation of the stack in the DFT code, 10 runs (382 atoms): 251 to 550 s each on 16 vCPUs (AMD EPYC, Intel Xeon)."]}